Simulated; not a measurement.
{"formula": "Ca4BiSbO", "space_group": "I4mm", "property": "Seebeck coefficient against doping and temperature", "of": {"carriers": "electrons"}, "method": {"name": "Boltzmann equation at a constant relaxation time, on HSE06's bands with spin–orbit coupling, as our own script fitted them to its levels and r²SCAN's", "program": "The DFT code and BoltzTraP2 26.3.1", "known_error": "In our tests on 16 doped crystals with gaps under 1 eV in r²SCAN, it missed 66 measured coefficients by 20 μV/K in the median, and nine in ten by under 70. Our checks add no k-points between the lines that a note describes, so a value can occasionally be off by several times what they show, above all where many bands cross near an edge, as in a supercell."}, "notes": ["Each mass is that of one parabolic band with as many electrons and the same conductivity or Seebeck coefficient.", "The values without an axis are for grains of all orientations side by side.", "While one sign of carrier conducts, the coefficient depends on how the relaxation time changes with energy, and not on its length. The second set of values has scattering in proportion to the density of states, which in doped crystals missed measurements by more, nearly always falling short, and sometimes had the wrong sign.", "Doping only moves the Fermi level in the static crystal's bands, which is crude at 10²¹ per cm³. Phonon drag and polarons are left out, and whether the crystal can be so doped or so heated isn't calculated.", "The remaining notes are on the crystal's structure and ground state.", "Without spin–orbit coupling, the gap in r²SCAN+rVV10 of a compound of Pb, Bi or Po can be far wider than the real one, as it is in PbTe and Bi₂Te₃.", "With spin–orbit coupling a gap in r²SCAN+rVV10 is usually too narrow, so it needn't be nearer the real one than the gap without."], "caution": "Some of these results are doubtful; see the notes after them.", "structure": {"cell": {"a": 4.687, "c": 16.396}, "sites": [["Ca", "2a", 0, 0, 0], ["Ca", "2a", 0, 0, 0.3306], ["Ca", "4b", 0, 0.5, 0.1594], ["Bi", "2a", 0, 0, 0.8015], ["Sb", "2a", 0, 0, 0.5223], ["O", "2a", 0, 0, 0.1531]], "relaxed_in": "r²SCAN+rVV10", "starting_structure": "a calculated one from the Alexandria database"}, "values": {"net_doping_per_cm3": [1e+18, 1e+19, 1e+20, 1e+21], "seebeck_coefficient_microvolt_per_K": {"300 K": [-340, -159, -48, null], "600 K": [-438, -246, -98, null], "900 K": [-504, -311, -150, null]}, "seebeck_coefficient_with_scattering_by_density_of_states_microvolt_per_K": {"300 K": [-288, -112, -14, null], "600 K": [-375, -184, -37, null], "900 K": [-428, -234, -66, null]}, "seebeck_coefficient_by_axis_microvolt_per_K": {"a": {"300 K": [-340, -158, -47, null], "600 K": [-436, -245, -97, null], "900 K": [-502, -310, -149, null]}, "c": {"300 K": [-350, -169, -57, null], "600 K": [-452, -260, -106, null], "900 K": [-514, -322, -153, null]}}, "conductivity_over_relaxation_time_1e18_per_ohm_m_s": {"300 K": [0.11, 1.1, 8.1, null], "600 K": [0.097, 0.94, 7.6, null], "900 K": [0.084, 0.82, 7.0, null]}, "conductivity_over_relaxation_time_by_axis_1e18_per_ohm_m_s": {"a": {"300 K": [0.15, 1.4, 11, null], "600 K": [0.13, 1.3, 10, null], "900 K": [0.11, 1.1, 9.4, null]}, "c": {"300 K": [0.028, 0.27, 2.5, null], "600 K": [0.027, 0.26, 2.4, null], "900 K": [0.025, 0.24, 2.2, null]}}, "undoped_seebeck_coefficient_microvolt_per_K": {"600 K": -101, "900 K": -61}, "undoped_seebeck_coefficient_with_scattering_by_density_of_states_microvolt_per_K": {"600 K": -272, "900 K": -220}, "undoped_seebeck_coefficient_by_axis_microvolt_per_K": {"a": {"600 K": -158, "900 K": -111}, "c": {"600 K": 285, "900 K": 237}}, "undoped_conductivity_over_relaxation_time_1e18_per_ohm_m_s": {"600 K": 7.3e-05, "900 K": 0.0046}, "undoped_conductivity_over_relaxation_time_by_axis_1e18_per_ohm_m_s": {"a": {"600 K": 9.5e-05, "900 K": 0.006}, "c": {"600 K": 2.8e-05, "900 K": 0.002}}, "undoped_carriers_of_each_sign_per_cm3": {"600 K": 420000000000000.0, "900 K": 3e+16}, "fermi_level_above_the_conduction_band_bottom_eV": {"300 K": [-0.04, 0.04, 0.21, null], "600 K": [-0.13, 0.0, 0.19, null], "900 K": [-0.26, -0.07, 0.16, null]}, "conductivity_mass_in_electron_masses": {"300 K": [0.26, 0.27, 0.35, null], "600 K": [0.29, 0.3, 0.37, null], "900 K": [0.34, 0.34, 0.4, null]}, "seebeck_mass_in_electron_masses": {"300 K": [0.3, 0.31, 0.35, null], "600 K": [0.32, 0.33, 0.38, null], "900 K": [0.36, 0.37, 0.44, null]}, "highest_power_factor_over_relaxation_time_1e10_W_per_m_K2_s": {"300 K": 4.2, "600 K": 16, "900 K": 32}, "doping_at_that_power_factor_per_cm3": {"300 K": 6e+20, "600 K": 7e+20, "900 K": 8e+20}, "seebeck_coefficient_at_that_power_factor_microvolt_per_K": {"300 K": -36, "600 K": -68, "900 K": -91}, "with_a_coefficient_of_at_least_100_microvolt_per_K": {"highest_power_factor_over_relaxation_time_1e10_W_per_m_K2_s": {"300 K": 2.7, "600 K": 7.5, "900 K": 27}, "doping_at_that_power_factor_per_cm3": {"300 K": 1e+19, "600 K": 5e+19, "900 K": 5e+20}, "seebeck_coefficient_at_that_power_factor_microvolt_per_K": {"300 K": -136, "600 K": -128, "900 K": -100}}, "gap_of_these_bands_eV": 1.09}, "ground_state": {"method": "r²SCAN+rVV10", "program": "dft", "energy_above_hull_meV_per_atom": 0, "magnetic_order": "none"}, "notes_on_the_results": {"notes": ["The bands are r²SCAN's, corrected by a fit to HSE06's own levels at 46 k-points. Near the edges the fit misses a point that is left out of it by about 3 meV, on average.", "The bands have a gap of 1.09 eV, against a gap of 0.84 eV in r²SCAN with spin–orbit coupling.", "Within 0.3 eV of their bottom, the conduction bands have minima at the zone-boundary point k = (0, 0, 1) (one valley). Here k is in the reciprocal axes of the conventional cell. Valleys with a barrier of under 15 meV between them count as one. Where two bands cross, the interpolation can make the crossing look like a valley.", "The sums count the calculated bands' states within 1.2 eV of the band edges, with BoltzTraP2's limit on the Fermi function's argument (fd._FD_XMAX) set to 60. For the second set, our script finds the mean squared velocity at each energy in bins of 0.005 meV, on up to eight randomly shifted k-meshes.", "BoltzTraP2 interpolated the bands from 215 k-points that symmetry leaves distinct, and misses further points near the edges by about 1 meV. The crystal's lattice planes lie up to 8.2 Å apart, so each k-point near a band edge was put on a line of 12 across the zone, at right angles to those planes. As a check, the sums were repeated with lines of half as many, and with a Fourier series that is smoother from one line to the next, each time with other random shifts. That changes the given tables of Seebeck coefficients and conductivities by 2% or less, with a coefficient's size taken as at least 86 μV/K and at most 500.", "The undoped values hang on the gap, and the coefficient above all on the assumption that electrons and holes have the same relaxation time. At 600 and 900 K they hold only for a perfect crystal, since a real one's defects can outnumber so few carriers. At 300 K so few carriers cross the gap that they aren't given.", "A null Seebeck coefficient at one doping is where the Fermi level would lie over 0.5 eV beyond the gap, which wasn't calculated.", "The highest power factor is sought among the dopings of 10¹⁷ to 10²¹ per cm³ that give the coefficient the carriers' own sign, and leave the Fermi level within 0.5 eV of the gap. At 300, 600 and 900 K it is still rising at one of those limits. At 300, 600 and 900 K its coefficient is under 100 μV/K in size, so the carriers' own conduction of heat would leave a poor thermoelectric."]}, "run_times": {"this_property": ["r²SCAN single point, 2 runs (7 atoms): 8 s (75 k-points) and 10 s (243 k-points) on 4 vCPUs (AMD EPYC).", "r²SCAN single point with band energies, 4 runs (7 atoms, 75 k-points): from 8 s (bands at 6 k-points) to 18 s (bands at 55 k-points) on 4 vCPUs (AMD EPYC), summing to 44 s.", "r²SCAN+SOC single point with band energies, 3 runs (7 atoms, 75 k-points): from 25 s (bands at 30 k-points) to 45 s (bands at 48 k-points) on 16 vCPUs (Intel Xeon), summing to 1.7 min.", "r²SCAN+SOC single point with band energies, 3 runs (7 atoms, 75 k-points): from 23 s (bands at 7 k-points) to 28 s (bands at 8 k-points) on 4 vCPUs (Intel Xeon), summing to 76 s.", "Gaussian-process model of a hybrid's correction to the bands, 3 runs: 1 s each on 4 vCPUs (AMD EPYC), summing to 3 s.", "HSE06+SOC single point with band energies, 2 runs (7 atoms, 32 k-points, light settings): 2.4 min (bands at 17 k-points) and 3.5 min (bands at 21 k-points) on 16 vCPUs (Intel Xeon).", "r²SCAN+SOC single point with band energies (7 atoms, 75 k-points, bands at 108 k-points): 43 s on 16 vCPUs (Intel Xeon).", "BoltzTraP2, band interpolation and Boltzmann transport, 3 runs (7 atoms, 16 bands): from 32 s to 46 s (both of those: 215 irreducible k-points) on 4 vCPUs (AMD EPYC), summing to 1.9 min.", "BoltzTraP2, band interpolation and search for valleys (7 atoms, 16 bands, 113 irreducible k-points): 11 s on 4 vCPUs (AMD EPYC).", "Together these used 2.5 vCPU-hours."]}}